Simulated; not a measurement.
{"formula": "CaAgAsO4", "space_group": "Cmcm", "property": "electric field gradients and quadrupole couplings", "method": {"name": "r²SCAN", "program": "dft", "known_error": "In our tests on 74 crystals, 83 quadrupole couplings of various elements lay typically 10% from the measured ones, and within 25% four times in five, though small ones can be far off."}, "notes": ["The gradients are for atoms at rest. Vzz is the tensor's principal value of largest size. A coupling is the size of eQVzz/h, for the isotope's tabulated quadrupole moment Q (Stone, IAEA, INDC(NDS)-0833, 2021). A site's number counts its element's sites in the structure's order.", "The remaining notes are on the crystal's structure and ground state.", "r²SCAN puts Cu's and Ag's filled d levels too high, so such a compound's gap is typically 0.8 to 1.5 eV too narrow, and can close."], "structure": {"cell": {"a": 5.834, "b": 9.414, "c": 7.067}, "sites": [["Ag", "4c", 0, 0.3139, 0.25], ["Ca", "4a", 0, 0, 0], ["As", "4c", 0, 0.6531, 0.25], ["O", "8f", 0, 0.2415, 0.5581], ["O", "8g", 0.2337, 0.5437, 0.25]], "relaxed_in": "r²SCAN", "starting_structure": "a calculated one from the Materials Project"}, "values": {"sites": {"Ag": {"Vzz_1e21_V_per_m2": -10.5, "asymmetry": 0.65}, "Ca": {"Vzz_1e21_V_per_m2": -1.82, "asymmetry": 0.43, "isotope": "43Ca", "quadrupole_coupling_size_MHz": 1.8, "highest_NQR_line_MHz": 0.378}, "As": {"Vzz_1e21_V_per_m2": 2.24, "asymmetry": 0.53, "Vzz_axis": "along a", "isotope": "75As", "quadrupole_coupling_size_MHz": 16.9, "highest_NQR_line_MHz": 8.82}, "O1": {"Vzz_1e21_V_per_m2": 12.8, "asymmetry": 0.35, "isotope": "17O", "quadrupole_coupling_size_MHz": 7.91, "highest_NQR_line_MHz": 2.32}, "O2": {"Vzz_1e21_V_per_m2": 11.8, "asymmetry": 0.13, "isotope": "17O", "quadrupole_coupling_size_MHz": 7.33, "highest_NQR_line_MHz": 2.19}}}, "ground_state": {"method": "r²SCAN", "program": "dft", "energy_above_hull_meV_per_atom": 0, "magnetic_order": "none"}, "notes_on_the_results": {"notes": ["By Löwdin's projections, As's p orbital along the axis of Vzz holds 0.69 electrons, and the two across it 0.67 each on average. These counts move charge from anions to cations, so they compare only between sites with like neighbours, and to about 0.03 electron. In our tests an imbalance of under 0.2 electron followed the gradient poorly."]}, "run_times": {"this_property": ["r²SCAN single point with electric field gradients (14 atoms, 192 k-points): 12 s on 4 vCPUs (AMD EPYC).", "r²SCAN single point (14 atoms, 192 k-points): 17 s on 4 vCPUs (AMD EPYC).", "Together these used 1.9 vCPU-minutes."]}}